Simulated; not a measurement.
{"step": "CH3CCH* → CH3CC* + H*", "face": "NbSi₂(10-12)", "about": "Part of a network of reactions for the thermal atomic layer deposition of NbSi2 on itself. The slab was cut from the crystal at rev-vdW-DF2's lattice (a = 4.810, c = 6.607 Å), and is 7.6 Å thick, with its lowest 52% of atoms held and Si outermost. In rev-vdW-DF2 it had the lowest surface energy, by only 1 to 3%, of 24 endings of 6 low-index faces that aren't polar, each in its smallest cell, at chemical potentials midway between those of the film's equilibria with its two neighbouring solids. In rev-vdW-DF2's tests of this slab with Cl, CO and an adatom, a finer k-mesh than the energies' moved an energy of adsorption by up to 0.006 eV (0.5%), a wider cell (where the site was the same) by 0.01 eV (1.0%), and more held layers by 0.03 eV (2.5%), where the percentages are of those energies' mean size.", "method": "Plane-wave PAW DFT in our DFT code. rev-vdW-DF2 made the structures and vibrations, from starts that learned potentials proposed, and r²SCAN+rVV10, optB88-vdW and RPBE are single points on those structures. optB88-vdW is close kin to rev-vdW-DF2, so their agreement shows little, and RPBE has no dispersion, so it binds large fragments too weakly. A star marks what is adsorbed. Each fragment is alone in its cell on a clean face, where a film that grows is crowded and rough. Energies are electronic, with no zero-point energy unless they say so. The slab is Nb27Si60, with its lowest 45 atoms held, in a cell of 1.53 nm² by 25 Å, with a dipole correction. Its k-mesh is 2×2 shifted for structures and 3×3 shifted for energies, which are extrapolated from a Gaussian smearing of 0.2 eV. Each energy had a search for lower electronic states. rev-vdW-DF2's also tested for a magnet, and the other methods have spin only where it found one. Wavenumbers are with the slab held still, so by the reduced mass the stretch of a bond to one of its atoms is too low, by up to about half where that atom is much the lighter. Reactants and products are each at their lowest found, and apart, from runs that aren't among those timed here. Free molecules and solids were relaxed in rev-vdW-DF2 too, in cells and meshes of their own, and each method has one cutoff for them and the slab. Atoms count as bonded within 1.22 times the sum of their covalent radii plus 0.1 Å, and hollows of different stacking aren't told apart.", "search": "The learned potential PET-MAD began 18 scans and 40 guesses with the bonds half made, and refined the lowest, which it also tried at 24 other places. Another learned potential climbed from 32 copies of the lowest tops. DFT tried 3 of the lowest paths, and a lower one may exist. Moves between sites and conformers are taken to be faster than the step. One calculator jumped between all these structures, which is the likely cause of any warning on its trajectory's energy.", "known_errors": ["Against 15 barriers of small molecules on Ru, Rh, Ir and NiAl, derived from measurements (three are those of functionals that match molecular beams, one of them RPBE), the mean absolute error was 0.41 eV (46% of the mean size) in rev-vdW-DF2, 0.50 (55%) in r²SCAN+rVV10, 0.35 (39%) in optB88-vdW and 0.16 (18%) in RPBE. On average rev-vdW-DF2 put the 7 from the gas 0.56 eV (77%) too low, the 5 splittings on the surface 0.29 eV (31%) too low and the 3 recombinations 0.28 eV (22%) too high. In rev-vdW-DF2, 29 differences between them of over 0.2 eV (0.87 on average) were 58% off, and 86% had the right sign. So rev-vdW-DF2 missed our pass mark (0.2 eV and 25%, with differences under 50% off and 85% right in sign). RPBE met it. Trends between faces are barely tested. No measured case had a halogen, a precursor or a large ligand, or was on Mo or a silicide.", "A random 162 steps were searched again on PET-MAD alone, about three times as hard and from another seed. In rev-vdW-DF2 its top was over 0.1 eV lower (about 14% of a typical barrier) in 24, and that much higher in 11. Only 10 of the lower ones were converged saddles that lead to the products, and those were at most 0.5 eV lower.", "As a test of the program alone, VASP made r²SCAN+rVV10 single points on the same structures for 1099 steps of smaller fragments without spin. Its barriers differed from our DFT code's by a mean 0.004 eV (0.6% of their mean size), and by at most 0.03."], "outcome": "The top is a saddle that was converged on DFT's forces, with a negative curvature along its mode. DFT relaxations from its two sides gave the structures before and after it. Those could stop at 0.05 eV/Å, so either may be a shelf and no true minimum.", "top_above_the_reactants_eV": {"r²SCAN+rVV10": 1.32, "optB88-vdW": 1.23, "RPBE": 1.37}, "top_above_the_free_molecule_eV": {"r²SCAN+rVV10": -1.5, "optB88-vdW": -1.27, "RPBE": -0.39, "signs": "agree"}, "reaction_energy_eV": {"rev-vdW-DF2": -0.16, "r²SCAN+rVV10": -0.11, "optB88-vdW": -0.14, "RPBE": 0.04, "range": "0.20 eV, 178% of their mean size (0.05 eV without RPBE)", "signs": "differ, but only by RPBE's"}, "rates": {"about": "By transition-state theory, at kT/h over the highest in free energy of the top and the two sides, with no tunnelling, diffusion or count of equivalent paths. Where two fragments meet, a constant is per site, and is to be multiplied by both coverages. The adsorbate's atoms vibrate harmonically on a rigid slab, with imaginary modes and those under 50 cm⁻¹ raised to that, which understates the entropy of what is loosely bound.", "°C": [200, 300, 400], "forward": {"rev-vdW-DF2_zero_point_change_to_the_top_eV": -0.16, "rev-vdW-DF2_prefactor_over_the_top_at_300_°C_per_s": "4.8e+12", "log10_rate_constant_per_s": {"rev-vdW-DF2": [2.5, 4.3, 5.6], "r²SCAN+rVV10": [0.3, 2.5, 4.1], "optB88-vdW": [1.2, 3.3, 4.7], "RPBE": [-0.3, 2.0, 3.6], "range": [2.8, 2.3, 2.0], "range_without_RPBE": [2.2, 1.8, 1.5]}}, "backward": {"rev-vdW-DF2_zero_point_change_to_the_top_eV": -0.06, "rev-vdW-DF2_prefactor_over_the_top_at_300_°C_per_s": "8.9e+12", "log10_rate_constant_per_s": {"rev-vdW-DF2": [0.0, 2.3, 3.9], "r²SCAN+rVV10": [-1.6, 1.0, 2.8], "optB88-vdW": [-1.0, 1.5, 3.2], "RPBE": [-0.6, 1.8, 3.5], "range": [1.6, 1.3, 1.1], "range_without_RPBE": [1.6, 1.3, 1.1]}}, "from_the_gas": {"about": "Of an ideal gas that is trapped at every collision, and then either leaves or takes this step, on 15 sites a nm².", "collisions_per_site_and_s_at_10_Pa": [13000.0, 12000.0, 11000.0], "log10_chance_per_collision": {"rev-vdW-DF2": [0.0, 0.0, 0.0], "r²SCAN+rVV10": [0.0, 0.0, 0.0], "optB88-vdW": [0.0, 0.0, 0.0], "RPBE": [-0.3, -0.9, -1.4], "range": [0.3, 0.9, 1.4], "range_without_RPBE": [0.0, 0.0, 0.0]}}}, "in_rev-vdW-DF2": {"apart": {"CH3CCH*": "C to 1 Nb and 1 Si (×2)", "CH3CC*": "C to 1 Nb and 2 Si; C to 1 Nb and 1 Si", "H*": "H to 1 Nb and 1 Si"}, "along_the_path": {"before": {"eV_against_the_top_on_the_structures_mesh": -0.88, "parting_C1–H2_Å": 1.12, "bonded": "C to 2 Nb; C to 1 Nb and 1 Si"}, "top": {"eV_against_the_top_on_the_structures_mesh": 0.0, "parting_C1–H2_Å": 1.48, "bonded": "C to 2 Nb and 1 Si; H to 1 Nb; C to 1 Nb and 1 Si"}, "after": {"eV_against_the_top_on_the_structures_mesh": -0.44, "parting_C1–H2_Å": 2.42, "bonded": "C to 2 Nb and 1 Si; H to 1 Nb and 1 Si; C to 1 Nb and 1 Si"}}, "at_the_top": {"bonds_to_the_slab_Å": {"C1–Si(s)": [1.94], "C1–Nb(s)": [2.23, 2.25], "H2–Nb(s)": [1.87], "C3–Si(s)": [1.97], "C3–Nb(s)": [2.35]}, "own_bonds_Å": {"C1–C3": 1.46, "C3–C4": 1.52, "C4–H5": 1.1, "C4–H6": 1.1, "C4–H7": 1.1}, "bader_charge_e": -1.99, "bader_charges_e": {"C1": -1.12, "H2": -0.13, "C3": -0.8, "C4": 0.03, "H5": 0.02, "H6": 0.01, "H7": 0.01}, "work_function_eV": {"clean": 4.98, "with_it": 4.72}, "d_band_centre_of_the_bonded_atoms_when_clean_eV": 0.6, "largest_move_of_a_slab_atom_Å": 0.26, "wavenumbers_cm-1": "950i 158 193 264 318 343 391 515 592 757 893 988 1045 1161 1348 1411 1430 1525 2903 2953 2994", "structure_Å": "C1 0.00 0.00 0.12; H2 1.39 0.46 0.30; C3 -0.64 1.25 0.50; C4 -1.15 1.41 1.92; H5 -0.28 1.50 2.59; H6 -1.73 0.52 2.24; H7 -1.78 2.31 2.06; Nb(s) -1.37 0.47 -1.59; Nb(s) 1.69 -0.65 -1.18; Si(s) -0.74 -1.78 -0.17; Si(s) -0.30 2.88 -0.55"}}, "notes": ["No barrier was sought between the gas and its adsorbed state."], "run_times": ["a search for a fragment's poses with the learned potential PET-MAD (94 atoms): 1,272 s on 16 vCPUs (Intel Xeon).", "a search for a step's saddles with the learned potential PET-MAD (94 atoms): 504 s on 16 vCPUs (Intel Xeon).", "rev-vdW-DF2 search for a saddle and its ends in our DFT code, with the learned potential PET-MAD choosing the steps, 2 runs (94 atoms): 1,078 to 1,729 s each on 16 vCPUs (AMD EPYC, Intel Xeon).", "rev-vdW-DF2 relaxation of a slab in our DFT code (87 atoms): 33 s on 16 vCPUs (AMD EPYC).", "rev-vdW-DF2 single point on a slab in our DFT code, with a search for lower electronic states, 3 runs (87 to 94 atoms): 16 to 306 s each on 16 vCPUs (AMD EPYC).", "r²SCAN+rVV10 single point on a slab in our DFT code, with a search for lower electronic states, 2 runs (87 to 94 atoms): 89 to 319 s each on 16 vCPUs (AMD EPYC, Intel Xeon).", "optB88-vdW single point on a slab in our DFT code, with a search for lower electronic states, 2 runs (87 to 94 atoms): 48 to 149 s each on 16 vCPUs (AMD EPYC, Intel Xeon).", "RPBE single point on a slab in our DFT code, with a search for lower electronic states, 2 runs (87 to 94 atoms): 24 to 100 s each on 16 vCPUs (AMD EPYC, Intel Xeon).", "searches for saddles and their ends with a learned potential, and not DFT (94 atoms): 24 s on one shared H100.", "rev-vdW-DF2 force constants of an adsorbate by finite differences in our DFT code, 2 runs (94 atoms): 408 to 611 s each on 16 vCPUs (AMD EPYC, Intel Xeon)."]}